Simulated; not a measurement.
{"formula": "YIrGa3", "space_group": "P2_1/m", "property": "optical response and colour of a metal", "method": {"name": "r²SCAN", "program": "dft", "known_error": "In our tests on 21 metals, its reflectance near 633 nm missed the measured one by 4 percentage points in the median, but by 19 to 28 in copper, TiN and AuAl₂, and in an earlier test by 38 in VN."}, "notes": ["The spectrum is that of independent particles, without local fields or spin–orbit coupling. The free electrons' damping isn't calculated, but taken as 0.1 eV. The transitions between bands are smeared by 0.1 eV, and their lifetimes, which would smooth peaks and dips, are left out.", "A reflectance is a flat surface's at normal incidence, and the colour is that of its mirror reflection in daylight. They and ε are means over polarisations. The film is free-standing and has that mean ε, and the sunlight is AM1.5G. The sphere is far smaller than the wavelength, and a value for a range is a mean over photon energy. The dip is the lowest clear local minimum from 390 to 750 nm, and its place is only rough.", "The lowest plasmon is taken as the first energy at which ε₁ rises through zero with an ε₂ under 2, or under 5 if that zero is sharp. The strongest peak of energy loss can lie far higher. Over 8 eV ε₁ often grazes zero, so the plasmon can be many eV wide, and another zero could have counted. Its energy hasn't been tested against measurement."], "caution": "The crystal's structure or ground state is in some doubt; see the notes after the results.", "structure": {"cell": {"a": 6.636, "b": 4.19, "c": 6.824, "beta": 104.8}, "sites": [["Y", "2e", 0.1763, 0.25, 0.2106], ["Ir", "2e", 0.7384, 0.25, 0.4421], ["Ga", "2e", 0.0964, 0.25, 0.6855], ["Ga", "2e", 0.4863, 0.25, 0.6586], ["Ga", "2e", 0.6621, 0.25, 0.066]], "relaxed_in": "r²SCAN", "starting_structure": "a calculated one from the Alexandria database"}, "values": {"unscreened_plasma_energy_of_free_electrons_eV": 4.31, "least_unscreened_plasma_energy_over_polarisations_eV": 2.67, "polarisation_of_plasmon_and_onset": "in the direction in which the crystal conducts best", "lowest_plasmon_eV": 14.9, "interband_onset_eV": null, "reflectance_percent": {"450 nm": 52, "550 nm": 52, "633 nm": 51, "650 nm": 51}, "permittivity_at_633_nm": {"ε1": -0.03, "ε2": 17}, "dip_in_reflectance": {"wavelength_nm": 600, "reflectance_percent": 49}, "interband_ε2": {"0.5 eV": 55, "0.75 eV": 41, "1 eV": 32, "1.25 eV": 29, "1.5 eV": 24, "2 eV": 16, "3 eV": 13, "5 eV": 8.3}, "plasmonic_quality_−ε1/ε2_at_633_nm": 0.0, "colour_CIELAB": {"L*": 77, "a*": -2, "b*": 0, "C*": 2}, "sunlight_absorbed_by_an_opaque_piece_percent": 41, "daylight_through_a_10_nm_film_percent": 25, "width_of_hyperbolic_range_eV": 0.0, "absorption_of_a_small_sphere_in_water_um2_per_um3": {"400 to 700 nm": 16, "700 to 1350 nm": 5.6}, "mean_interband_ε2_from_800_to_2500_nm": 34}, "ground_state": {"method": "r²SCAN", "program": "dft", "energy_above_hull_meV_per_atom": 116, "magnetic_order": "none"}, "notes_on_the_results": {"notes": ["The free electrons' plasma energy is 4.31 eV (6.0 along b, 3.5 at 47° from c and 2.7 at 32° from a). The plasmon is given for light polarised in the direction in which the crystal conducts best. That polarisation's ε₁ first rises through zero at 2.06 eV, but with an ε₂ of 15 that is too damped to count as a plasmon. The lowest zero that is sharp, or has little loss, is the plasmon at 14.90 eV.", "For light polarised in the direction in which the crystal conducts best, the ε₂ of the transitions between bands is already over 1 at 0.3 eV, the lowest energy that is looked at, so no onset is given. A clear window, in which it stays under 1 just above the plasmon, is looked for only where the plasmon lies under 5 eV.", "At 633 nm, by axis, ε is −3.3 + 22i nearly perpendicular to the bc plane, −1.3 + 15i along b and 4.5 + 14i at 4° from c. Depending on the polarisation, the reflectance runs from 43 to 58%, a contrast of 15 points.", "The absorption of a small sphere of it in water has no strong, clear peak between 0.5 and 5 eV, but rises to 61 μm² per μm³ by 5 eV. The sphere's plasmon needs ε₁ near −3.5 and a small ε₂.", "From 0.55 eV to 1.50 eV, ε₁ is negative for one polarisation and positive for another, and that is the widest of several such stretches. But to count as hyperbolic it has to be larger in size than ε₂ in both, and no such range is 0.05 eV wide. Within that stretch it comes nearest at 0.92 eV, where ε is −37 + 24i along b and 15 + 38i at 31° from a.", "The remaining notes are on the crystal's structure and ground state.", "Another structure of this formula, one from Alexandria in space group Pm-3m, lies 73 meV per atom below the crystal."]}, "run_times": {"this_property": ["r²SCAN single point with independent-particle optics (10 atoms, 320 k-points, 160-point k-mesh for the optics, 144 bands, k·p interpolation between the k-points): 3.3 min on 4 vCPUs (Intel Xeon)."]}}